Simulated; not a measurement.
{"formula": "Tl2AgYCl6", "space_group": "P2_1/c", "property": "Bader charges", "method": {"name": "r²SCAN+rVV10, with Bader's analysis of the density", "program": "our DFT code", "known_error": "In our tests on over 100 crystals, our DFT code's and VASP's mean charges of an element differed by 0.01 e in the median, and by about 0.3 e at most, in perchlorates, where our DFT code's match a calculation with all the electrons."}, "notes": ["A Bader charge is not an oxidation state: in a salt it's usually smaller, and in an alloy it also counts how the atoms share the space.", "Our own script averages the atoms' charges, and gives any maximum of the density on a bond between two like atoms of a non-metal or metalloid to those atoms.", "The values leave out spin–orbit coupling.", "The remaining notes are on the crystal's structure and ground state.", "r²SCAN+rVV10 puts Cu's and Ag's filled d levels too high, so such a compound's gap is typically 1 to 2 eV too narrow, and can close.", "With spin–orbit coupling a gap in r²SCAN+rVV10 is usually too narrow, so it needn't be nearer the real one than the gap without."], "values": {"mean_charges_e": {"Tl": 0.77, "Ag": 0.65, "Y": 2.16, "Cl": -0.73}, "mean_basin_volumes_Å3": {"Tl": 30.9, "Ag": 18.9, "Y": 13.8, "Cl": 30.3}}, "structure": {"cell": {"a": 7.088, "b": 7.518, "c": 12.433, "beta": 123.5}, "sites": [["Tl", "4e", 0.2234, 0.0733, 0.7489], ["Ag", "2a", 0, 0, 0], ["Y", "2d", 0.5, 0, 0.5], ["Cl", "4e", 0.1531, 0.1888, 0.4591], ["Cl", "4e", 0.2753, 0.7024, 0.4608], ["Cl", "4e", 0.3406, 0.0122, 0.2526]], "relaxed_in": "r²SCAN+rVV10", "starting_structure": "a calculated one from the Alexandria database"}, "ground_state": {"method": "r²SCAN+rVV10", "program": "our DFT code", "energy_above_hull_meV_per_atom": 22, "magnetic_order": "none"}, "run_times": {"this_property": ["Our DFT code, r²SCAN+rVV10 single point with Bader charges (20 atoms, 72 k-points): 25 s on 16 vCPUs (Intel Xeon)."]}}